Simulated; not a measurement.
{"formula": "Zr12Co5Bi", "space_group": "Immm", "property": "magnetocrystalline anisotropy and orbital moments", "method": {"name": "r²SCAN with spin–orbit coupling, in the projected form, by second variation, summed by tetrahedra", "program": "dft", "known_error": "On 20 ferromagnetic metals in our tests, given their measured structures and orders, it had the measured easy direction for 16 and the anisotropy constant within a factor of two for 10, but another order can reverse its sign. r²SCAN has no unique form for spins that can tilt. On 60 random magnets with small cells, in the DFT code but with smearing, older PAW data and coarser k-meshes, the spin–orbit part in its multicollinear form, which we trust less, differed from the projected form's by a median of 21%, and had the other sign for 6. In the projected form, second variation came within 10% of self-consistent runs for 56 of the 58 of those that had both."}, "notes": ["With so heavy an element, second variation can be a third off a self-consistent result.", "The anisotropy is for 0 K, and includes the dipolar energy. We haven't tested the orbital moments against measurements.", "The remaining notes are on the crystal's structure and ground state.", "r²SCAN puts the magnetic metals Cr, Fe and Co too low in energy beside many of their compounds, so one that has been made can seem unstable, most of all where that element is among its competing phases.", "r²SCAN can give a metal moments that are too large, or that the real one lacks, and can choose the wrong order."], "caution": "Some of these results are doubtful; see the notes after them.", "values": {"anisotropy_constant_MJ_per_m3": 0.013, "anisotropy_energy_meV_per_magnetic_atom": 0.0057, "easy_axis": "c", "hard_axis": "a", "direction_is_clear_of_the_k_point_error": false, "spin_magnetisation_T": 0.13, "orbital_moments_μB": {"spins along c": {"Zr1": -0.009, "Zr2": -0.005, "Co1": 0.052, "Co2": 0.033, "Co3": 0.031, "Bi": 0.002}, "spins along b": {"Zr1": -0.007, "Zr2": -0.005, "Co1": 0.053, "Co2": 0.034, "Co3": 0.031, "Bi": 0.003}}}, "structure": {"cell": {"a": 8.346, "b": 8.684, "c": 9.897}, "sites": [["Zr", "8l", 0, 0.1906, 0.2194], ["Zr", "8m", 0.3146, 0, 0.3217], ["Zr", "8n", 0.2925, 0.181, 0], ["Co", "2a", 0, 0, 0], ["Co", "4g", 0, 0.3411, 0], ["Co", "4j", 0.5, 0, 0.1254], ["Bi", "2c", 0.5, 0.5, 0]], "relaxed_in": "r²SCAN", "starting_structure": "a calculated one from the Alexandria database"}, "ground_state": {"method": "r²SCAN", "program": "dft", "energy_above_hull_meV_per_atom": 74, "magnetic_order": "ferrimagnetic"}, "notes_on_the_results": {"notes": ["In the calculated order, spins are parallel out to 2.96 Å, and opposed in all of the Co2–Co3 pairs at 3.96 Å and in all of the Co1–Co3 pairs at 4.35 Å. An element's sites are numbered as they come in the structure. The real crystal's pattern can be another.", "Spin–orbit coupling is added to the collinear state by second variation. In r²SCAN the spin moments within atomic spheres are Zr1 0.06, Zr2 0.11, Zr3 0.05, Co1 1.53, Co2 0.87, Co3 −0.57, Bi −0.04 μB.", "The easiest direction comes out as c. Spins along b cost 0.0057 meV per magnetic atom more, and along a, the hardest, 0.0224. The barrier between the first two is K = 0.0128 MJ/m³, to within about 0.0369 from the k-points and how they are summed. K is too near its error, so which direction is easier isn't settled.", "In meV per magnetic atom, the energy along b less that along c is made of +0.041 from spin–orbit coupling in second variation with smearing, −0.033 from removing the smearing and −0.002 from the dipolar fields between the atoms (without a sample's shape). Half the change in each element's spin–orbit energy is Zr −0.005, Co +0.017, Bi +0.026. That splits what two elements cause together equally between them, and would add up to the first part if second order were exact. The shares leave out what removing the smearing adds, so they are at best a rough guide to which element causes the anisotropy.", "Orbital moments are means over a site's atoms, projected on orthogonalised (Löwdin) atomic orbitals, in second variation, and positive where parallel to the atom's spin.", "The anisotropy field 2|K|/M would be 0.250 T and the hardness 0.98, but no field, magnetic hardness or energy product is given as a value, since K's sign isn't settled.", "The dipolar part is summed over the spin density of the run without spin–orbit coupling. It leaves out each atom's field on itself, taking an atom to be all the points that lie nearest to it. With touching spheres as the atoms, it would be −0.0023 meV per magnetic atom, in place of −0.0019.", "In its projected form, r²SCAN sees the spin density only along the direction that is being tested, so a tilt of the spins away from that direction has no exchange field.", "The finest k-mesh has 864 points. The directions' energies are summed on it by tetrahedra, which have no smearing but converge more slowly with the k-mesh. The density, the spin and orbital moments and the elements' shares have a Gaussian smearing of 0.1 eV. The PAW data and the cutoff, of 561 eV, are the defaults of the DFT code."]}, "run_times": {"this_property": ["r²SCAN single point (18 atoms, 108 k-points, spin-polarised): 58 s on 8 vCPUs (Intel Xeon).", "NumPy and SciPy, dipolar sum over the spin density: 14 s on 8 vCPUs (Intel Xeon).", "r²SCAN single point with force-theorem magnetic anisotropy, continued from the converged state (18 atoms, 108 k-points, 864-point k-mesh for the non-self-consistent bands, spin-polarised): 6.3 min on 8 vCPUs (Intel Xeon).", "Together these used 60 vCPU-minutes."]}}